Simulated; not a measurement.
{"formula": "MoMnRh2", "space_group": "I4/mmm", "property": "altermagnetism and spin splitting", "method": {"name": "r²SCAN", "program": "dft", "known_error": "Its classing of a given order agreed with a second analysis for all 137 antiferromagnets in our tests, so it is as sure as the calculated order and structure."}, "notes": ["The remaining notes are on the crystal's structure and ground state.", "r²SCAN can give a metal moments that are too large, or that the real one lacks, and can choose the wrong order."], "structure": {"cell": {"a": 3.889, "c": 7.471}, "sites": [["Mo", "2a", 0, 0, 0], ["Mn", "2b", 0, 0, 0.5], ["Rh", "4d", 0, 0.5, 0.25]], "relaxed_in": "r²SCAN", "starting_structure": "a calculated one from the Alexandria database"}, "values": {"is_altermagnet": false, "largest_spin_moment_within_a_sphere_μB": 3.6}, "ground_state": {"method": "r²SCAN", "program": "dft", "energy_above_hull_meV_per_atom": 62, "magnetic_order": "antiferromagnetic"}, "notes_on_the_results": {"notes": ["In the calculated order, spins are parallel out to 3.89 Å, and opposed in all of the Mn–Mn pairs at 4.64 Å and in none at 5.50 Å. The real crystal's pattern can be another.", "It isn't an altermagnet, since a translation takes one spin's atoms to the other's, which makes the two spins' bands the same at every k-point. None of the orders that were searched is one."]}}